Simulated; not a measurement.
{"formula": "LaPtIn2", "space_group": "Cmcm", "property": "plasma frequency and Fermi velocity", "method": {"name": "r²SCAN", "program": "The DFT code and BoltzTraP2 26.3.1", "known_error": "In our tests on 28 metals, its plasma frequencies missed the measured ones by 13% in the median and were mostly too high, most of all in the magnets Fe and FeSn, at 1.7 and 2.6 times the measured."}, "notes": ["BoltzTraP2 interpolated the bands from 3335 irreducible k-points. The sums over the Fermi surface are at 300 K, without spin–orbit coupling. The plasma frequency is Drude's, unscreened. All electrons are taken to have one mean free path λ, which isn't calculated. Correlations that make electrons heavier are left out."], "caution": "The crystal's structure or ground state is in some doubt; see the notes after the results.", "values": {"plasma_frequency_eV": 4.54, "rms_fermi_velocity_1e5_m_per_s": 5.99, "resistivity_times_mean_free_path_1e-16_ohm_m2": 14.9, "lowest_plasma_frequency_eV": 2.76, "highest_plasma_frequency_eV": 5.73, "resistivity_times_mean_free_path_along_best_axis_1e-16_ohm_m2": 9.56, "resistivity_times_mean_free_path_along_worst_axis_1e-16_ohm_m2": 36.9}, "structure": {"cell": {"a": 4.175, "b": 20.66, "c": 4.626}, "sites": [["La", "4c", 0, 0.1143, 0.25], ["Pt", "4c", 0, 0.3332, 0.25], ["In", "4c", 0, 0.4625, 0.25], ["In", "4c", 0, 0.7469, 0.25]], "relaxed_in": "r²SCAN", "starting_structure": "a calculated one from the Alexandria database"}, "ground_state": {"method": "r²SCAN", "program": "dft", "energy_above_hull_meV_per_atom": 33, "magnetic_order": "none"}, "notes_on_the_results": {"notes": ["The plasma frequency is 5.73 eV along a, 4.63 along c and 2.76 along b, with a root mean square of 4.54. On their own k-mesh, these sums have 0.55 states per eV and atom at the Fermi level.", "The resistivity times λ is 9.56 × 10⁻¹⁶ Ω m² along a, 14.3 along c and 36.9 along b, with a harmonic mean of 14.9.", "The remaining notes are on the crystal's structure and ground state.", "Another structure of this formula, one built by analogy with a form of LaPdIn₂, in space group Cmcm too but with its atoms arranged differently, lies 28 meV per atom below the crystal."]}, "run_times": {"this_property": ["r²SCAN single point with band energies (8 atoms, 280 k-points, bands at 81 k-points): 31 s on 4 vCPUs (Intel Xeon).", "r²SCAN single point with band energies, 9 runs (8 atoms, 280 k-points): from 7 s (bands at 212 k-points) to 48 s (bands at 1,668 k-points) on 16 vCPUs, summing to 3.6 min.", "BoltzTraP2, band interpolation and Boltzmann transport, 4 runs (8 atoms, 7 bands): from 4 s (212 irreducible k-points) to 10 s (1,269 irreducible k-points) on 4 vCPUs (Intel Xeon), summing to 25 s.", "BoltzTraP2, band interpolation and Boltzmann transport (8 atoms, 7 bands, 3,335 irreducible k-points): 29 s on 32 vCPUs (AMD EPYC).", "Together these used 76 vCPU-minutes."]}}